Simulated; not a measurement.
{"formula": "MnRh5Ga4", "space_group": "P4/mmm", "property": "magnetic moments under pressure", "method": {"name": "r²SCAN, from cells of slightly less and more volume with the shape and atoms relaxed, at 0 K", "program": "dft", "known_error": "In our tests of r²SCAN on three strongly magnetic metals, the net moment's fall with pressure was within 12% of the measured one in two of them, but three times too small in YFe₂, and in 29 crystals whose d ln m/d ln V was 1 or more, another meta-GGA found no magnetic order in half, and typically differed by a factor of two in the rest."}, "notes": ["The remaining notes are on the crystal's structure and ground state.", "r²SCAN can give a metal moments that are too large, or that the real one lacks, and can choose the wrong order."], "structure": {"cell": {"a": 3.012, "c": 15.033}, "sites": [["Mn", "1a", 0, 0, 0], ["Rh", "1d", 0.5, 0.5, 0.5], ["Rh", "2h", 0.5, 0.5, 0.1057], ["Rh", "2h", 0.5, 0.5, 0.3025], ["Ga", "2g", 0, 0, 0.1981], ["Ga", "2g", 0, 0, 0.3997]], "relaxed_in": "r²SCAN", "starting_structure": "a calculated one from the Alexandria database"}, "values": {"log_moment_slope_with_log_volume": 0.23, "hydrostatic_bulk_modulus_GPa": 202}, "ground_state": {"method": "r²SCAN", "program": "dft", "energy_above_hull_meV_per_atom": 30, "magnetic_order": "ferromagnetic"}, "notes_on_the_results": {"notes": ["With 2% less and more volume (steps of 0.02 in ln V), and the shape and atoms relaxed, in the same magnetic order, the pressure changes by +4.25 and −3.84 GPa, which is a bulk modulus of 202 GPa. Each 1% of volume changes a by 0.33% and c by 0.35%.", "The integral of the spin density's size, which is 0.51 μB per atom, changes by −0.46% when squeezed and by +0.45% when stretched, so d ln m/d ln V is 0.23. The net moment changes by −0.012 and +0.010 μB per formula unit."]}, "run_times": {"this_property": ["r²SCAN relaxation in a fixed cell, 5 runs (10 atoms, 676 k-points, spin-polarised): from 15 s (2 steps) to 26 s (3 steps) on 16 vCPUs (AMD EPYC), summing to 1.7 min."]}}